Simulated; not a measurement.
{"material": "amorphous Ge₄₀Se₆₀", "family": "selector and phase-change alloys", "design": {"base": "Ge", "second": "Se", "second_percent": 60, "third": null, "third_percent": 0, "fourth": null, "fourth_percent": 0}, "nominal_atomic_percent": {"Ge": 40.0, "Se": 60.0}, "method": "One cell of this glass, which learned potentials quenched from the melt and DFT then relaxed. One cell's values scatter about the glass's. The melts were cooled under a load, which was chosen to bring six trial glasses near their measured densities. So fast a quench leaves more disorder than a real glass has, and the composition may really crystallise or unmix. VASP then calculated the cells in r²SCAN+rVV10 at one k-point, without spin. A cell counts as relaxed if no force is over 0.15 eV/Å. A learned potential proposes how the ions follow a strain or a field, and directions in which it slides are pinned. That can leave one cell's modulus a fifth too high. The moduli are Voigt's averages, an upper bound. Neighbours are counted within 0.4 Å of the sum of their covalent radii but not across four-membered rings, and their means are over the atoms. The mean bond length averages each kind of bond's median. The formation energy is from the elements' crystals and molecules, whose runs had their own cutoff and k-meshes, with no correction. The electrons' responses are plain r²SCAN's. The spectrum is of independent electrons on a finer mesh, with the empty bands raised by HSE06's shift. Tauc's line is fitted where α is 100,000 to 400,000 per cm. The index is at 1550 nm, from that spectrum alone. The index leaves out the defects' absorption, below the Tauc gap or under 0.25 eV in r²SCAN. A nearly gapless cell's index can be a fifth from the others'.", "check_against_measurements": {"summary": "Against measurements on chalcogenide films and glasses, this method's mean error, and its root-mean-square error in a change, were: density 3% low and 4% (32 cases, and 1 with no value); Young's modulus 14% low and 20% (32 cases); index 7% high and 11% (18 cases); dielectric constant κ 4% high and 24% (8 cases, and 2 with no value); Tauc gap 22% low and 29% (27 cases). Over amorphous materials of all sorts, they were 1% high and 2% for 50 bond lengths, and 1% high and 13% for 53 coordination numbers. Between like materials the Tauc gap did no better than predicting no change. There were too few cases to judge dielectric constant κ. No formation energy or thermal conductivity was compared.", "properties": {"density": {"bar": "met", "least_change_taken_as_resolved": "10%"}, "Young's modulus": {"bar": "missed, with an error in a change of 20%, against a bar of 13% and 44% for predicting no change", "least_change_taken_as_resolved": "22%"}, "refractive index": {"bar": "missed, with an error in a change of 11%, against a bar of 3.5% and 22% for predicting no change", "least_change_taken_as_resolved": "13%"}, "mean bond length": {"bar": "missed, with an error in a change of 2.7% among films, against a bar of 2% and 22% for predicting no change", "least_change_taken_as_resolved": "4%"}, "mean coordination number": {"bar": "missed, with an error in a change of 13% (15% among films), against a bar of 10% and 69% for predicting no change", "least_change_taken_as_resolved": "17%"}}, "failed": {"Tauc gap, between like materials": "an error in a change of 29%, against a bar of 9% and 24% for predicting no change"}}, "atoms_in_the_cell": {"Ge": 40, "Se": 60}, "density_g_per_cm3": 4.362, "youngs_modulus_gpa": 21.37, "mean_coordination": 2.76, "mean_bond_length_angstrom": 2.407, "formation_energy_ev_per_atom": -0.183, "static_dielectric_constant": 11.453, "refractive_index": 2.762, "tauc_gap_ev": 1.47, "bulk_modulus_gpa": 15.808, "shear_modulus_gpa": 8.383, "electronic_dielectric_constant": 7.219, "hse06_gap_between_levels_at_gamma_ev": 1.398, "failures": [], "structure_from_the_learned_potential": {"cubic_cell_side_angstrom": 14.211, "positions_angstrom": {"Ge": [[0.665, 7.505, 11.324], [12.011, 13.945, 13.685], [8.034, 10.952, 3.127], [9.615, 13.901, 2.12], [10.376, 10.659, 9.059], [1.38, 14.027, 13.243], [12.175, 1.376, 7.627], [13.58, 5.983, 1.19], [10.316, 6.872, 2.369], [8.558, 13.278, 12.784], [12.999, 10.186, 6.101], [5.418, 2.84, 6.387], [12.239, 5.588, 7.677], [8.386, 5.135, 10.17], [5.814, 13.771, 1.133], [2.155, 14.173, 1.396], [6.861, 0.148, 4.405], [4.641, 11.141, 11.687], [9.31, 4.096, 6.829], [5.436, 11.516, 5.626], [4.779, 13.648, 11.604], [4.769, 5.424, 3.814], [9.731, 5.529, 13.689], [5.235, 4.25, 9.018], [12.485, 13.079, 5.243], [3.991, 8.499, 6.293], [6.965, 8.266, 4.464], [11.636, 7.223, 10.208], [4.221, 6.082, 10.468], [13.051, 0.161, 3.192], [2.164, 3.561, 2.264], [2.414, 10.879, 0.412], [0.832, 7.384, 7.661], [7.444, 12.501, 9.748], [11.199, 12.887, 10.086], [2.462, 5.197, 13.12], [6.185, 5.789, 13.147], [12.86, 3.455, 4.524], [11.788, 9.072, 14.129], [3.09, 7.563, 13.748]], "Se": [[11.146, 3.346, 8.521], [9.188, 6.224, 8.227], [13.651, 1.194, 12.913], [10.364, 4.799, 11.525], [11.656, 12.041, 12.278], [11.91, 11.022, 4.182], [9.168, 9.09, 4.164], [0.491, 5.084, 7.519], [4.492, 3.08, 4.24], [13.908, 8.618, 9.45], [6.324, 8.429, 6.733], [0.192, 4.986, 3.522], [1.061, 3.693, 14.176], [4.715, 11.05, 14.155], [2.139, 12.041, 2.429], [8.316, 11.213, 7.994], [11.307, 4.683, 1.039], [10.696, 14.159, 6.449], [6.12, 5.011, 6.914], [3.28, 7.154, 4.483], [6.499, 0.561, 13.023], [5.444, 7.875, 14.016], [13.981, 2.084, 6.211], [12.657, 12.77, 1.451], [7.054, 6.092, 3.569], [10.19, 9.165, 10.888], [12.97, 0.229, 9.563], [3.154, 10.638, 5.843], [5.797, 10.044, 3.28], [7.047, 6.826, 11.155], [5.621, 13.914, 9.319], [12.897, 7.168, 12.656], [7.21, 3.116, 9.958], [11.594, 2.025, 3.078], [2.523, 8.837, 11.798], [3.893, 2.451, 8.154], [9.488, 7.853, 0.018], [8.487, 12.624, 4.732], [10.045, 0.991, 14.05], [7.713, 4.445, 0.137], [7.49, 1.219, 2.362], [7.165, 11.088, 11.627], [1.868, 8.68, 1.219], [4.036, 1.309, 1.173], [0.144, 8.316, 5.562], [12.457, 8.13, 2.198], [8.724, 11.713, 1.009], [4.689, 13.532, 4.341], [14.08, 12.175, 6.782], [11.272, 5.101, 5.292], [4.54, 4.166, 12.413], [1.503, 5.286, 10.874], [1.023, 1.052, 3.192], [3.091, 7.794, 8.378], [9.166, 14.196, 10.272], [1.091, 11.697, 12.799], [3.86, 5.325, 1.658], [2.8, 0.846, 11.614], [11.273, 9.196, 7.41], [7.305, 1.368, 6.388]]}}, "structure_relaxed_by_dft": {"cubic_cell_side_angstrom": 14.277, "positions_angstrom": {"Ge": [[0.792, 7.284, 11.502], [12.076, 13.965, 13.809], [8.01, 11.017, 3.115], [9.615, 13.976, 2.101], [10.397, 10.742, 9.137], [1.373, 14.017, 13.307], [12.289, 1.368, 7.738], [13.528, 6.575, 0.728], [10.376, 6.876, 2.515], [8.537, 13.285, 12.847], [12.984, 10.245, 6.204], [5.467, 2.915, 6.296], [12.415, 5.6, 7.807], [8.596, 5.199, 10.343], [5.782, 13.705, 1.083], [2.145, 14.115, 1.397], [6.861, 0.146, 4.344], [4.636, 11.148, 11.555], [9.496, 3.995, 7.166], [5.398, 11.594, 5.656], [4.737, 13.666, 11.578], [4.593, 5.454, 3.756], [9.814, 5.585, 13.867], [5.462, 4.276, 9.011], [12.468, 13.18, 5.3], [3.983, 8.543, 6.286], [6.881, 8.294, 4.375], [11.807, 7.484, 10.527], [4.381, 6.042, 10.474], [13.107, 0.121, 3.222], [1.878, 3.529, 2.071], [2.418, 10.834, 0.26], [0.835, 7.474, 7.775], [7.466, 12.604, 9.751], [11.247, 12.924, 10.188], [2.599, 5.172, 12.956], [6.359, 5.761, 13.289], [12.967, 3.396, 4.584], [11.283, 9.424, 0.212], [3.211, 7.538, 13.609]], "Se": [[11.475, 3.365, 8.79], [9.307, 6.236, 8.354], [13.739, 1.182, 13.112], [10.536, 4.858, 11.732], [11.74, 12.062, 12.374], [11.815, 11.088, 4.32], [9.11, 9.092, 4.103], [0.566, 5.157, 7.509], [4.395, 3.105, 4.209], [14.142, 8.679, 9.623], [6.333, 8.496, 6.671], [0.172, 4.866, 3.534], [0.955, 3.911, 13.984], [4.711, 11.085, 14.033], [2.188, 11.941, 2.331], [8.375, 11.314, 8.009], [11.543, 4.883, 1.021], [10.711, 0.059, 6.546], [6.272, 5.044, 6.863], [3.229, 7.273, 4.443], [6.497, 0.444, 13.059], [5.508, 7.756, 14.246], [14.08, 2.008, 6.278], [12.688, 12.757, 1.508], [6.881, 6.118, 3.473], [10.115, 9.301, 10.983], [13.045, 0.145, 9.662], [3.125, 10.693, 5.877], [5.762, 10.121, 3.237], [7.31, 6.883, 11.401], [5.655, 14.033, 9.299], [12.716, 8.009, 12.98], [7.458, 3.163, 9.969], [11.682, 2.017, 3.081], [2.759, 8.769, 11.656], [4.036, 2.53, 8.154], [9.239, 7.815, 0.279], [8.459, 12.68, 4.757], [10.099, 0.947, 14.152], [7.86, 4.375, 0.215], [7.477, 1.17, 2.276], [7.161, 11.166, 11.625], [1.896, 8.622, 1.001], [4.03, 1.201, 1.198], [0.066, 8.378, 5.664], [12.386, 8.333, 2.284], [8.696, 11.741, 1.002], [4.673, 13.588, 4.345], [14.065, 12.255, 6.832], [11.392, 5.013, 5.499], [4.769, 4.17, 12.445], [2.011, 5.08, 10.604], [1.052, 0.908, 3.259], [3.145, 7.806, 8.364], [9.204, 14.238, 10.386], [1.039, 11.709, 12.784], [3.533, 5.372, 1.667], [2.769, 0.81, 11.665], [11.351, 9.216, 7.587], [7.367, 1.459, 6.24]]}}, "run_times": ["melt and quench on a learned NEP in LAMMPS, and an anneal on PET-MAD-S 1.6, 6 runs (100 atoms): 774 to 871 s each on 4 vCPUs (AMD EPYC, Intel Xeon).", "r²SCAN+rVV10 relaxation in VASP, 6 runs (100 atoms): 410 to 1,213 s each on 16 vCPUs (AMD EPYC, Intel Xeon).", "r²SCAN response to a field in VASP, 4 runs (100 atoms): 909 to 3,490 s each on 16 vCPUs (AMD EPYC, Intel Xeon).", "r²SCAN+rVV10 force constants in VASP, 4 runs (100 atoms): 427 to 742 s each on 16 vCPUs (AMD EPYC, Intel Xeon).", "r²SCAN+rVV10 elastic constants in VASP, 6 runs (100 atoms): 644 to 2,364 s each on 16 vCPUs (AMD EPYC, Intel Xeon).", "HSE06 levels in VASP, 4 runs (100 atoms): 181 to 262 s each on 16 vCPUs (AMD EPYC, Intel Xeon).", "r²SCAN optical spectrum in VASP, 4 runs (100 atoms): 479 to 641 s each on 16 vCPUs (AMD EPYC, Intel Xeon)."]}